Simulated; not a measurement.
{"formula": "Cs4LaNp3O12", "space_group": "I4/mmm", "property": "Mössbauer parameters", "of": {"nucleus": "237Np"}, "method": {"name": "r²SCAN", "program": "dft", "known_error": "In our tests its isomer shifts missed 6 measured ones by 6 mm/s on average, of a range of 92."}, "notes": ["The parameters are for atoms at rest. They are calculated with harder PAW data than usual. Velocities are for the γ ray of 59.54 keV. They are calculated without the U, on the structure and in the magnetic order that r²SCAN+U gave. The coupling is eQVzz, for the ground level's tabulated quadrupole moment Q of +3886 mb (Stone, IAEA, INDC(NDS)-0833, 2021). A site's number counts its element's sites in the structure's order.", "The isomer shift is against NpAl₂, from the density at the nucleus by a straight line that is fitted to the measured shifts of 6 sites. So few sites, of which only one is in a metal, make the known error itself unsure. The one of Np(VI) was missed by 16 mm/s when it was left out of the fit. We haven't compared this nucleus's calculated couplings with measured ones.", "Spin–orbit coupling is left out, which can move the gradients at and beside Np. In our tests it moved some heavy elements' by next to nothing, and Bi's in Bi₂Se₃ by over half.", "The gradients are those of the magnetic state, whose order, uneven filling of the orbitals or slight distortion can give a site a gradient or an asymmetry that the structure's symmetry forbids.", "The remaining notes are on the crystal's structure and ground state.", "The ground state's moments on neptunium are the spins alone, without the orbital moments that spin–orbit coupling brings. The real moments on neptunium, and their order, may be quite different, or they may vanish.", "With spin–orbit coupling a gap in r²SCAN+U is usually too narrow, so it needn't be nearer the real one than the gap without.", "r²SCAN+U can choose the wrong magnetic order, or give one to a crystal that really has none.", "With a U, an order of the f orbitals can distort a crystal far more than it really does."], "caution": "The crystal's structure or ground state is in some doubt; see the notes after the results.", "values": {"sites": {"Np1": {"isomer_shift_mm_per_s": -30, "quadrupole_coupling_mm_per_s": null}, "Np2": {"isomer_shift_mm_per_s": -57, "quadrupole_coupling_mm_per_s": null}}, "mean_isomer_shift_mm_per_s": -48}, "structure": {"cell": {"a": 8.861, "c": 8.857}, "sites": [["Cs", "8f", 0.25, 0.25, 0.25], ["La", "2a", 0, 0, 0], ["Np", "2b", 0, 0, 0.5], ["Np", "4c", 0, 0.5, 0], ["O", "4d", 0, 0.5, 0.25], ["O", "4e", 0, 0, 0.2811], ["O", "8i", 0.2727, 0, 0], ["O", "8j", 0.2353, 0.5, 0]], "relaxed_in": "r²SCAN+U (U = 1 eV on Np)", "starting_structure": "a calculated one from the Alexandria database"}, "ground_state": {"method": "r²SCAN+U", "program": "dft", "energy_above_hull_meV_per_atom": 61, "magnetic_order": "antiferromagnetic", "kind_of_order_is_decided_in_this_method": false}, "notes_on_the_results": {"notes": ["At Np1 the calculation gives a quadrupole coupling eQVzz of +28.34 mm/s, from Vzz = +14.5 towards a neighbouring O and η = 0.06, with Vzz in 10²¹ V/m².", "At Np2 the calculation gives a quadrupole coupling eQVzz of −16.00 mm/s, from Vzz = −8.18 at right angles to c (towards a neighbouring O) and η = 0.50, with Vzz in 10²¹ V/m².", "No quadrupole coupling is given as a value, since the f shell may be partly filled, and this calculation can't be relied on for which of its orbitals are filled.", "No hyperfine field is given, since at Np it usually comes mostly from the 5f electrons' orbital moment, which needs spin–orbit coupling.", "The remaining notes are on the crystal's structure and ground state.", "The crystal's relaxation began in space group Im-3m with 20 atoms in the primitive cell, and didn't keep that symmetry.", "The electrons with a U may settle in several states, and this is the lowest that a search found in this cell.", "The ground state's band edges weren't searched for again with spin–orbit coupling, so its gap with that may be too wide."]}, "run_times": {"this_property": ["r²SCAN single point, 2 runs (40 atoms, spin-polarised): 38 s (16 k-points) and 90 s (54 k-points) on 16 vCPUs (Intel Xeon).", "r²SCAN single point with electric field gradients (40 atoms, 54 k-points, spin-polarised, 800 eV cutoff): 6.5 min on 16 vCPUs (Intel Xeon).", "Together these used 2.3 vCPU-hours."]}}